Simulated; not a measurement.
{"formula": "NiCrF6", "space_group": "R-3", "property": "lattice thermal conductivity", "of": {"temperature_K": 600}, "method": {"name": "the phonons' Boltzmann equation with three-phonon, four-phonon and isotope scattering but none by spins, and wave-like tunnelling between branches, on forces from r²SCAN+U", "program": "The DFT code, phono3py 4.13 and FourPhonon 1.3, with our own scripts for the force constants", "known_error": "In our test of r²SCAN near 300 K on 7 crystals with such strongly damped phonons, it was typically a factor of 1.4 from the measured value, and mostly too low. None of those was a metal or a magnet, or held hydrogen."}, "notes": ["The crystal is taken as perfectly ordered, and any mixing of its elements on one kind of site, as in a solid solution, would usually lower the conductivity, and greatly if their masses differ widely.", "The conductivity is a mean over directions, for the perfect lattice as it is at 0 K, whether or not that survives to this temperature.", "The force constants were fitted to the forces in 170 randomly displaced supercells, with Born charges found by perturbation theory with PBEsol+U, on the crystal as relaxed in that, with a U of 2.8 eV on Cr and 6.2 eV on Ni.", "The forces are those of the ferrimagnetic state that was calculated, at 0 K. Heat that the spins carry is left out, and so is their scattering of phonons. That scattering would lower the lattice's part, above all where the spins are disordered. In our test at 300 K, MnF₂, MnO and MnTe, and NiO and Fe₂O₃ with a U, came out at 0.7 to 1.4 times their measured conductivities, but Cr₂O₃ at 3.4 times.", "The strongest bonds set the cubic forces' share, which says little of a loosely held atom.", "The carriers' medians are weighted by the heat that each mode carries, and that of the free path needn't be the product of the other two. These medians follow whichever modes still carry the heat, so more scattering can raise them.", "Branches are counted from the lowest at each wavevector.", "The phonons' mesh has 1,089 wavevectors, and a listed mode's share of the heat is that of all its equivalent wavevectors together. The modes nearest Γ also stand for the longer waves that the mesh misses, so their shares, and those of the lowest frequencies, depend on the mesh. The four-phonon rates are sampled at random, so the lifetime and share of a mode that is scattered mostly that way can be far off.", "Tunnelling between branches is in the conductivity, and is left out of the shares of the heat and of the medians.", "The heat capacity and the diffusivity too are the vibrations' alone.", "Wavevectors q are in the reciprocal axes of the conventional cell.", "The remaining notes are on the crystal's structure and ground state.", "In our tests on five chlorides and bromides, the gap in r²SCAN with a U was up to 1.5 eV too narrow. We have tested no fluoride, whose gap may be several eV too narrow.", "r²SCAN+U can choose the wrong magnetic order, or give one to a crystal that really has none."], "caution": "Some of these results are doubtful; see the notes after them.", "structure": {"cell": {"a": 4.943, "c": 13.256}, "sites": [["Ni", "3a", 0, 0, 0], ["Cr", "3b", 0, 0, 0.5], ["F", "18f", 0.0176, 0.3814, 0.2466]], "relaxed_in": "r²SCAN+U (U = 2.4 eV on Ni and 1 eV on Cr)", "starting_structure": "a calculated one from the Materials Project"}, "values": {"conductivity_W_per_m_K": 3.8, "conductivity_by_axis_W_per_m_K": {"a": 3.4, "b": 3.4, "c": 4.6}, "isotopically_pure_conductivity_W_per_m_K": 3.8, "conductivity_in_100_nm_grains_W_per_m_K": 3.3, "conductivity_by_axis_within_one_100_nm_grain_W_per_m_K": {"a": 3.0, "b": 3.0, "c": 3.9}, "frequency_below_which_heat_is_carried_in_100_nm_grains_cm-1": {"50%": 79, "90%": 233}, "percent_of_heat_by_the_lowest_three_branches_in_100_nm_grains": 81, "lattice_thermal_diffusivity_mm2_per_s": 1.1, "isochoric_heat_capacity_MJ_per_m3_K": 3.34, "heat_carriers": {"median_free_path_nm": 10, "median_speed_km_per_s": 3.2, "median_lifetime_ps": 3.1, "percent_of_heat_capacity_that_carries_half_the_heat": 1.6}, "frequency_below_which_heat_is_carried_cm-1": {"50%": 72, "90%": 202}, "percent_of_heat_by_frequency_cm-1": {"0 to 50": 30, "50 to 100": 44, "100 to 150": 11, "150 to 200": 4, "200 to 250": 2, "250 to 300": 1, "300 to 350": 2, "350 to 400": 1, "over 400": 4}, "percent_of_heat_by_branch": {"1": 39, "2": 29, "3": 16, "4": 1, "5": 1, "6": 2, "7 to 24": 11}, "modes_that_carry_the_most_heat": [{"branch": 1, "at": "q = (1/11, 0, 0)", "equivalent_wavevectors": 6, "frequency_cm-1": 21, "speed_km_per_s": 4.1, "lifetime_ps": 25, "percent_of_heat": 5.1}, {"branch": 2, "at": "q = (1/11, 0, 0)", "equivalent_wavevectors": 6, "frequency_cm-1": 24, "speed_km_per_s": 4.3, "lifetime_ps": 16, "percent_of_heat": 3.5}, {"branch": 3, "at": "q = (1/11, 0, 0)", "equivalent_wavevectors": 6, "frequency_cm-1": 34, "speed_km_per_s": 5.5, "lifetime_ps": 6.8, "percent_of_heat": 2.5}, {"branch": 2, "at": "q = (0, 1/11, 1/3)", "equivalent_wavevectors": 6, "frequency_cm-1": 33, "speed_km_per_s": 3.8, "lifetime_ps": 11, "percent_of_heat": 2.0}, {"branch": 1, "at": "q = (1/11, 0, 1/3)", "equivalent_wavevectors": 6, "frequency_cm-1": 27, "speed_km_per_s": 2.5, "lifetime_ps": 23, "percent_of_heat": 1.8}, {"branch": 3, "at": "q = (0, 0, 1/3)", "equivalent_wavevectors": 2, "frequency_cm-1": 44, "speed_km_per_s": 5.1, "lifetime_ps": 12, "percent_of_heat": 1.7}, {"branch": 1, "at": "q = (0, 1/11, 1/3)", "equivalent_wavevectors": 6, "frequency_cm-1": 28, "speed_km_per_s": 2.9, "lifetime_ps": 16, "percent_of_heat": 1.7}, {"branch": 3, "at": "q = (1/11, 0, 1/3)", "equivalent_wavevectors": 6, "frequency_cm-1": 55, "speed_km_per_s": 4.9, "lifetime_ps": 4.3, "percent_of_heat": 1.3}], "heat_capacity_weighted_anharmonic_linewidth_percent_of_frequency": 5.4, "cubic_forces_at_classical_thermal_displacements_percent_of_harmonic": 26, "four_phonon_percent_of_heat_carrying_phonons_scattering": 17, "tunnelling_percent_of_conductivity": 15}, "ground_state": {"method": "r²SCAN+U", "program": "dft", "energy_above_hull_meV_per_atom": 0, "magnetic_order": "ferrimagnetic"}, "notes_on_the_results": {"notes": ["The conductivity would be 18% higher without four-phonon scattering, and unchanged in the relaxation-time approximation.", "Our own correction for the longest sound waves, which phono3py's mesh samples poorly, gives 8% of the conductivity.", "The grains' walls are taken to scatter every phonon. The conductivity in grains includes 0.56 W/(m K) of tunnelling, which was calculated again with the walls' scattering added to the modes' widths. The values by axis within one grain include tunnelling.", "Tunnelling isn't calculated again for the mean values without four-phonon scattering and with one isotope of each element, but is held at 0.56 W/(m K).", "By the fitted force constants, the lowest optical mode at Γ is 137 cm⁻¹, with 100% of its kinetic energy on F; and the lowest mode of the waves that double the cell, at q = (0, 1/2, 1), is 82 cm⁻¹, with 42% of its kinetic energy on F, 33% on Ni and 25% on Cr. A mode can be low because its atoms are heavy, so these shares needn't show which atom is held most loosely.", "At 600 K its phonons are strongly damped. Heat then also shifts their frequencies, which is left out, and can change the value by a third or more.", "A separate calculation of its harmonic spectrum, by frozen waves, found no imaginary mode at its own wavevectors."]}, "run_times": {"this_property": ["Drawing of randomly displaced supercells: 2 s on 4 vCPUs (AMD EPYC).", "r²SCAN+U single point, 174 runs (spin-polarised): from 12 s (24 atoms, 24 k-points) to 2.0 min (40 atoms, 16 k-points) on 16 vCPUs (AMD EPYC), summing to 83 min.", "PBEsol+U single point, 5 runs (8 atoms, spin-polarised): from 6 s (100 k-points) to 11 s (432 k-points) on 4 vCPUs (AMD EPYC), summing to 36 s.", "PBEsol+U search for the lowest filling of the orbitals, 2 runs (8 atoms, 3×3×3 k-mesh, spin-polarised, light settings): 3 to 15 s each on 4 vCPUs (AMD EPYC).", "PBEsol+U relaxation (8 atoms, 100 k-points, spin-polarised, 6 steps): 11 s on 4 vCPUs (AMD EPYC).", "PBEsol+U single point with band energies, 2 runs (8 atoms, 432 k-points, spin-polarised): 14 s (bands at 50 k-points) and 20 s (bands at 146 k-points) on 4 vCPUs (AMD EPYC).", "PBEsol+U DFPT permittivity and Born charges with their ground state (8 atoms, 320 k-points, further k-points of its own for the field's response, spin-polarised): 23 s on 16 vCPUs (AMD EPYC).", "phono3py and FourPhonon, phonon Boltzmann transport with three-phonon scattering and randomly sampled four-phonon processes, after a fit of force constants to given forces (8 atoms, 1,089 three-phonon q-points): 3.9 min on 16 vCPUs (AMD EPYC).", "Together these used 23 vCPU-hours."]}}